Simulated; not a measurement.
{"formula": "Sr2InAs2", "space_group": "Cmc2_1", "property": "relaxed structure and formation energy", "method": {"name": "r²SCAN+rVV10", "program": "dft"}, "notes": ["A learned potential took the relaxation's first steps, and DFT finished it. No distortion of lower symmetry was looked for, except any that an order of spins or orbitals brings, so the crystal may be unstable against one.", "The hull is built from a list of measured and predicted phases of these elements, in the same method. Most of those were relaxed by a learned potential and then loosely by DFT, which in a few left the potential's cell as it was.", "The states at the Fermi level are averaged over about 0.1 eV.", "A label such as Sr1 counts that element's sites, in the structure's order.", "The formation energy is relative to fcc Sr (ferromagnetic in r²SCAN+rVV10, unlike the real metal; the moments lower that metal by about 8 meV per Sr atom), fcc In and grey As.", "Our list of phases has no other structure of this formula, so none was compared."], "structure": {"cell": {"a": 4.314, "b": 16.565, "c": 8.499}, "sites": [["Sr", "4a", 0, 0.0406, 0], ["Sr", "4a", 0, 0.1927, 0.3758], ["In", "4a", 0, 0.4009, 0.1614], ["As", "4a", 0, 0.1852, 0.7606], ["As", "4a", 0, 0.4488, 0.7849]], "relaxed_in": "r²SCAN+rVV10", "before_relaxation": {"source": "a calculated one from the Alexandria database", "space_group": "Cmc2_1", "cell": {"a": 4.384, "b": 16.838, "c": 8.502}, "sites": [["Sr", "4a", 0, 0.041, 0], ["Sr", "4a", 0, 0.1945, 0.3759], ["In", "4a", 0, 0.4018, 0.159], ["As", "4a", 0, 0.1848, 0.7597], ["As", "4a", 0, 0.4477, 0.7899]]}}, "values": {"formation_energy_eV_per_atom": -1.014, "energy_above_hull_meV_per_atom": 127, "cohesive_energy_eV_per_atom": 3.55, "band_gap_eV": 0.0, "states_at_fermi_level_per_eV_per_atom": 0.25, "unenhanced_sommerfeld_coefficient_mJ_per_K2_per_mol_of_atoms": 0.58, "density_g_per_cm3": 4.81, "volume_Å3_per_atom": 30.37, "magnetic_order": "none", "dimensions_of_bonding": 3, "is_polar": true, "nearest_neighbours_Å": {"In–As": 2.7, "Sr–As": 3.11}, "neighbours": {"Sr1": "5 As (1 at 3.14, 2 at 3.21 and 2 at 3.25 Å) and 2 In at 3.45 Å", "Sr2": "5 As (2 at 3.11, 1 at 3.27 and 2 at 3.28 Å) [SrAs₅ square pyramid]", "In": "4 As (1 at 2.70, 2 at 2.72 and 1 at 3.30 Å) and 2 Sr at 3.45 Å [InAs₄, with angles of 99, 105, 111 and 115°]", "As1": "2 In at 2.72 Å (105° apart) and 4 Sr (2 at 3.11, 1 at 3.14 and 1 at 3.27 Å)", "As2": "2 In at 2.70 and 3.30 Å and 6 Sr (2 at 3.21, 2 at 3.25 and 2 at 3.28 Å)"}, "lowest_mixture_of_other_formulas": [{"formula": "Sr3InAs3", "space_group": "Pnma", "share_of_atoms": 0.875, "formation_energy_eV_per_atom": -1.219, "structure_is_by_analogy": true}, {"formula": "SrIn4", "space_group": "I4/mmm", "share_of_atoms": 0.062, "formation_energy_eV_per_atom": -0.404, "structure_is_from": "the Materials Project"}, {"formula": "SrIn2As2", "space_group": "P6_3/mmc", "share_of_atoms": 0.062, "formation_energy_eV_per_atom": -0.797, "structure_is_from": "the Materials Project"}], "energy_above_that_mixture_meV_per_atom": 127}, "notes_on_the_results": {"notes": ["Through its 5 As, Sr1 shares edges with 6 Sr and 4 In, and corners with 11 Sr (Sr–As–Sr 107 to 148°) and 2 In. Through its 5 As, Sr2 shares edges with 4 Sr and 3 In, and corners with 11 Sr (Sr–As–Sr 107 to 133°) and 4 In. Through its 4 As, In shares edges with 7 Sr, and corners with 6 Sr and 4 In (In–As–In 105 to 127°).", "No moments survive from a start with parallel spins.", "Its electrons could fill whole bands, but these overlap the next by at least 0.72 eV."], "on_the_method": {"known_error": "On compounds with a large volume per atom in our tests, it missed measured formation enthalpies by 0.06 eV per atom and volumes by 1.7% on average. Its competing phases and elements may have used any of our builds. Put on one zero, their energies agreed within 0.13 meV per atom in nine of ten, but about one magnetic run in fifty ended in another state."}}, "run_times": {"relaxation_and_ground_state": ["The learned potential PET-MAD, first guess at the structure, which DFT may not use (10 atoms): 15 s on 4 vCPUs (AMD EPYC).", "r²SCAN+rVV10 single point, 2 runs (10 atoms): 20 s (144 k-points, light settings) and 29 s (40 k-points, spin-polarised) on 4 vCPUs (AMD EPYC).", "r²SCAN+rVV10 single point, 2 runs (10 atoms): 10 s (144 k-points, spin-polarised, light settings) and 15 s (270 k-points) on 16 vCPUs (AMD EPYC).", "r²SCAN+rVV10 relaxation (10 atoms, 144 k-points, 6 steps): 21 s on 16 vCPUs (AMD EPYC).", "r²SCAN+rVV10 single point with band energies (10 atoms, 160 k-points, bands at 133 k-points): 23 s on 16 vCPUs (AMD EPYC).", "Together these used 23 vCPU-minutes."]}}